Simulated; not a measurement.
{"film": "amorphous In–Ga–Zn oxide (In:Ga:Zn = 3:2:1)", "defect": "one H in an oxygen vacancy", "method": "Plane-wave PAW DFT in VASP 6.6.1, with the potentials In_d, Ga_d_GW, Zn, O and H, at 450 eV, in a periodic amorphous cell of about 72 metal atoms, made self-consistent at the one k-point (¼, ¼, ¼). Each run begins with a rough one in PBEsol, which in a charged cell gives a BRMIX warning, as it starts from neutral atoms. Every run is a single point at a structure that r²SCAN relaxed in our DFT code, in a cell that a learned potential had quenched. A defect's structure is a minimum from a search about one site. It needn't be the lowest there, nor its charge the stable one. The cell has one defect for about 100 O, and a uniform background cancels any charge. Its O are matched to the perfect film's by the least movement, which also names any vacant site, and a distance from the defect is from the nearest of that site and its H. r²SCAN and LAK are meta-GGAs, and HSE06 is a screened hybrid. A quadrupole coupling, as NMR sees it, is C_Q = eQV_zz/h, where V_zz is the largest principal value in size of the electric field gradient at the nucleus, with the atoms at rest and no spin. η is that tensor's asymmetry, from 0 to 1, and near 1 the sign of C_Q means little. Q is 2.85783 for ²H, −25.58 for ¹⁷O, 772 for ¹¹⁵In, 107 for ⁷¹Ga and 122 for ⁶⁷Zn, in mb (Pyykkö, Mol. Phys. 116, 1328, 2018), the last good to 8%. The cores are frozen, so their polarisation is left out. The atoms described are any H, any hydroxyl's O, the nearest metal to any H on metal and, where electrons are trapped, the nearby metal or pair of metals whose spheres gain most s electrons in r²SCAN. Beside an H, those must also match the metals that hold the electrons in our DFT code. If that leaves no O or no metal, the most changed one is added, which is that within 4 Å whose 1s level the defect moves most, up or down. In, Ga and Zn count as bonded to O within 2.65, 2.35 and 2.5 Å, and to H within 2.45, 2.2 and 2.25, and H to O within 1.3.", "film's_making": "The film is modelled by 8 cubic, periodic and stoichiometric cells of 174 atoms, with no surface and no hydrogen of their own. A learned potential cooled each from a melt, at 10 K/ps from 1,900 to 700 K, at no pressure. r²SCAN relaxed the cells to zero pressure, though a cube keeps a shear stress of about 1 GPa, and aged them: it put a vacancy (neutral, and +2) or a proton at each O, or a hydride beside each metal atom, relaxed, undid that and relaxed again, and kept any form that was over 0.04 eV lower with no O–O or metal–metal bond. A wider search can still find lower ones. A sputtered or ALD film isn't made so, and its structure may differ.", "known_errors": "Against PySCF's r²SCAN with all electrons in 11 small molecules, the gradients at In, Ga and Zn were on average 10 to 12% too small with the usual potentials, and 2 to 4% with semicore ones, which free the next s and p shells. With either they were about 4% too small at O, and 3% too large at H. In four cells of amorphous InGaZnO₄, semicore potentials raised In's by 10%, Ga's by 9% and Zn's by 4%. No value here is corrected for that. In five defects' cells with the usual potentials, a cutoff of 600 eV or four k-points moved an element's in r²SCAN by under 1% on average. No larger cell was tried, and no second code has repeated a film.", "lab_check": "Against seven measured couplings of Zn, Ga and O in crystalline oxides and hydroxides, r²SCAN's median miss was 20%, which misses our bar of 15%, LAK's 20% and HSE06's 18%. r²SCAN's were 20 to 26% too small at three Ga, 43% at the one Zn, and up to 17% too large at three O. With semicore potentials, which we tried afterwards, its median miss was 18%. We found none at In or H, or in a film.", "series": "Quadrupole couplings: single H atoms in oxygen vacancies in amorphous In–Ga–Zn oxide (In:Ga:Zn = 3:2:1)", "cell": {"name": "cell 8, site 107, from a later search", "atoms_with_no_defect": "In36 Ga24 Zn12 O102", "side_Å": 13.08, "film's_density_g/cm³": 6.15}, "charge": "−1", "hydrogen_is": "H on metal", "metals_about_the_vacant_site_in_the_perfect_film": "InGaZn2", "atoms_within_4_Å_of_the_defect_or_described_below,_by_their_numbers_in_this_cell,_xyz_in_Å": "the vacant site: -2.28 -1.83 0.09; H 173: 0.00 0.00 0.00; Ga 54: -1.85 -2.60 -1.31; Zn 64: 1.01 1.26 -0.57; Zn 65: -0.80 -0.75 1.38; In 17: -3.08 -0.35 -0.70; Zn 62: -3.31 -3.00 1.78; O 153: 0.57 -2.21 1.14; O 140: -1.94 -1.98 2.67; O 91: -1.73 -4.34 -0.46; O 130: 0.02 1.14 -2.37; O 148: 0.01 2.68 0.54; O 116: -2.42 0.78 1.07; O 105: -0.10 0.44 2.82; O 89: -2.04 -1.00 -2.66; O 115: -3.54 -3.27 -2.12; O 73: 2.82 0.96 0.22; Zn 70: -1.84 2.43 -0.13; Ga 58: 0.19 2.14 2.28; O 106: -4.90 -1.79 1.83; Ga 57: 1.23 -2.88 -0.44; O 87: 0.10 -2.59 -1.96; O 107: -5.15 -0.64 -0.98; In 33: 0.18 -0.78 -3.22; O 112: -4.36 -4.51 1.19; In 35: -3.78 -4.99 -0.83; O 124: 1.81 2.94 -1.48; O 144: -3.01 1.63 -1.59; Ga 48: 3.74 -0.67 0.11; Ga 38: 1.84 -2.22 2.48; Ga 55: -6.08 -1.41 0.46; O 136: 3.00 -2.32 -0.64; O 94: 3.16 -1.10 1.95; O 104: 2.14 -0.10 -3.24", "about_this_form": ["In r²SCAN this form's highest filled level lies over the conduction edge or within 0.3 eV of it, so in a larger cell the band may take its electrons.", "Its H is bonded as at charge +1, and metals nearby trap the two further electrons. Except in Ga-rich films with no In, such forms nearly always lie over their site's form at +1 in HSE06, even with the Fermi level at the conduction edge."], "nuclei": [{"nucleus": "²H of atom 173", "is": "an H on metal", "neighbours_(and_how_many_O_each_metal_has)": "Zn at 1.71 Å (4 O), Zn at 1.76 Å (4 O); nearest O at 2.55 and 2.62 Å", "C_Q_MHz": {"r²SCAN": 0.061, "LAK": 0.063, "HSE06": 0.064}, "η": {"r²SCAN": 0.14, "LAK": 0.14, "HSE06": 0.14}}, {"nucleus": "¹⁷O of atom 104", "is": "the most changed O within 4 Å", "neighbours_(and_how_many_O_each_metal_has)": "In at 2.04 Å (5 O), In at 2.07 Å (5 O), In at 2.28 Å (7 O)", "from_the_defect_Å": 3.88, "in_the_perfect_film": "In at 2.06 Å (5 O), In at 2.11 Å (5 O), In at 2.23 Å (6 O)", "moved_from_there_Å": 0.22, "in_the_perfect_film_in_r²SCAN": {"C_Q_MHz": 5.85, "η": 0.18}, "C_Q_MHz": {"r²SCAN": 5.78, "LAK": 5.3, "HSE06": 6.08}, "η": {"r²SCAN": 0.42, "LAK": 0.39, "HSE06": 0.45}}, {"nucleus": "⁶⁷Zn of atom 64", "is": "the nearest metal to an H on metal", "neighbours": "O at 2.00, 2.05, 2.06 and 2.07 Å; H at 1.71 Å; nearest metal In at 3.08 Å", "from_the_defect_Å": 1.71, "in_the_perfect_film": "O at 1.90, 1.93, 1.97 and 2.03 Å; nearest metal In at 3.08 Å", "moved_from_there_Å": 0.25, "in_the_perfect_film_in_r²SCAN": {"C_Q_MHz": -22.1, "η": 0.31}, "C_Q_MHz": {"r²SCAN": 17.4, "LAK": 18.0, "HSE06": 17.8}, "η": {"r²SCAN": 0.44, "LAK": 0.46, "HSE06": 0.47}}, {"nucleus": "¹¹⁵In of atom 17", "is": "a metal with a share of the trapped electrons", "neighbours": "O at 2.11, 2.17, 2.20 and 2.31 Å; nearest metal Ga at 2.64 Å", "from_the_defect_Å": 1.86, "in_the_perfect_film": "O at 2.06, 2.08, 2.10, 2.19 and 2.20 Å; nearest metal Ga at 3.01 Å", "moved_from_there_Å": 0.24, "s_electrons_gained_in_r²SCAN": 0.1, "in_the_perfect_film_in_r²SCAN": {"C_Q_MHz": 174, "η": 0.94}, "C_Q_MHz": {"r²SCAN": -203, "LAK": -219, "HSE06": -220}, "η": {"r²SCAN": 0.74, "LAK": 0.68, "HSE06": 0.73}}, {"nucleus": "⁷¹Ga of atom 54", "is": "a metal with a share of the trapped electrons", "neighbours": "O at 1.94, 2.00, 2.05 and 2.10 Å; nearest metal In at 2.64 Å", "from_the_defect_Å": 1.66, "in_the_perfect_film": "O at 1.87, 1.90, 1.95, 2.00 and 2.01 Å; nearest metal In at 3.01 Å", "moved_from_there_Å": 0.21, "s_electrons_gained_in_r²SCAN": 0.1, "in_the_perfect_film_in_r²SCAN": {"C_Q_MHz": -7.5, "η": 0.36}, "C_Q_MHz": {"r²SCAN": -11.7, "LAK": -12.1, "HSE06": -12.3}, "η": {"r²SCAN": 0.41, "LAK": 0.27, "HSE06": 0.37}}], "other_atoms_within_4_Å": {"columns": "the atom (and its neighbours), its distance from the defect in Å, C_Q in MHz in the perfect film in r²SCAN, the same here in r²SCAN, LAK and HSE06, and η here in r²SCAN", "rows": ["Zn 65 (4 O and 1 H, was 5 O) 1.76 10.8 12.4 12.8 12.6 0.30", "Zn 62 (3 O, was 4 O) 2.31 -19.3 42.1 42.6 42.4 0.74", "O 153 (Ga2Zn) 2.55 5.73 5.74 5.40 5.90 0.35", "O 140 (GaZn3) 2.60 -2.15 2.40 -2.36 -2.47 0.99", "O 91 (InGa2) 2.62 4.89 -4.39 -4.16 4.56 0.95", "O 130 (In3Zn, was In2Zn) 2.62 3.91 -1.84 -1.72 -1.89 0.93", "O 148 (InGaZn2) 2.73 -2.86 -3.10 -2.98 -3.27 0.45", "O 116 (InGaZn2) 2.76 -4.08 -4.30 -4.09 -4.47 0.14", "O 105 (Ga2Zn) 2.86 5.24 5.11 4.70 5.34 0.64", "O 89 (In2Ga2) 2.88 3.97 -3.35 -3.23 -3.44 0.78", "O 115 (In3Ga) 2.93 1.65 1.32 1.28 1.38 0.21", "O 73 (Ga2Zn) 2.99 6.37 6.17 5.81 6.34 0.50", "Zn 70 (5 O) 3.06 8.8 -11.3 -11.5 -11.7 0.68", "Ga 58 (4 O) 3.13 14.3 15.4 15.5 16.3 0.91", "O 106 (InGaZn) 3.15 4.42 4.70 4.39 4.87 0.87", "Ga 57 (4 O) 3.16 8.1 8.3 8.4 8.8 0.61", "O 87 (In2Ga2) 3.23 2.76 2.85 2.70 2.96 0.49", "O 107 (In2Ga) 3.30 3.83 4.00 3.72 4.16 0.20", "In 33 (5 O) 3.32 -126 -158 -156 -170 0.58", "O 112 (In3Zn) 3.57 -2.02 2.24 2.05 2.35 0.75", "In 35 (5 O) 3.62 -212 -197 -196 -210 0.85", "O 124 (In3Zn) 3.76 2.83 2.68 2.50 2.84 0.79", "O 144 (In2GaZn) 3.77 -2.78 -2.90 -2.75 -3.02 0.53", "Ga 48 (5 O) 3.80 8.0 10.6 10.5 10.9 0.47", "Ga 38 (4 O) 3.81 14.8 11.5 -11.5 -12.0 1.00", "Ga 55 (4 O) 3.84 15.3 13.1 13.3 13.7 0.10", "O 136 (Ga2Zn) 3.85 5.60 5.77 5.40 6.00 0.65", "O 94 (Ga2Zn) 3.88 5.29 5.10 4.74 5.27 0.56"]}, "run_times": ["r²SCAN ground state, with core levels and field gradients, in VASP, 2 runs (174 atoms): 703 to 900 s each on 16 vCPUs (AMD EPYC, Intel Xeon).", "LAK ground state, with core levels and field gradients, in VASP (174 atoms): 1,042 s on 16 vCPUs (Intel Xeon).", "HSE06 ground state, with core levels and field gradients, in VASP (174 atoms): 3,347 s on 16 vCPUs (AMD EPYC)."]}